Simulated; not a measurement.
{"formula": "FePt", "space_group": "P4/mmm", "property": "electric field gradients and quadrupole couplings", "method": {"name": "r²SCAN", "program": "dft", "known_error": "In our tests on 74 crystals, none a known magnet or with a U, 83 quadrupole couplings lay typically 10% from the measured ones, but small ones can be far off, and in four salts with nearly degenerate d orbitals Fe's Mössbauer splittings were mostly 1.6 to 3 times too large."}, "notes": ["The gradients are for atoms at rest. Vzz is the tensor's principal value of largest size.", "Spin–orbit coupling is left out, which can move the gradients at and beside Pt. In our tests it moved some heavy elements' by next to nothing, and Bi's in Bi₂Se₃ by over half.", "The gradients are those of the magnetic state, whose order, uneven filling of the orbitals or slight distortion can give a site a gradient or an asymmetry that the structure's symmetry forbids. Where it makes a site's atoms differ, the largest is given.", "The remaining notes are on the crystal's structure and ground state.", "r²SCAN can give a metal moments that are too large, or that the real one lacks, and can choose the wrong order."], "values": {"sites": {"Fe": {"Vzz_1e21_V_per_m2": 2.41, "asymmetry": 0.0, "Vzz_axis": "along c"}, "Pt": {"Vzz_1e21_V_per_m2": null}}}, "structure": {"cell": {"a": 2.732, "c": 3.726}, "sites": [["Fe", "1a", 0, 0, 0], ["Pt", "1d", 0.5, 0.5, 0.5]], "relaxed_in": "r²SCAN", "starting_structure": "a measured one from the Crystallography Open Database"}, "ground_state": {"method": "r²SCAN", "program": "dft", "energy_above_hull_meV_per_atom": 0, "magnetic_order": "ferromagnetic"}, "notes_on_the_results": {"notes": ["In 10²¹ V/m², Vzz comes out as +7.36 (asymmetry 0.00) at Pt. That isn't given as a value, since it's what is left of large parts that cancel, on which our codes have disagreed.", "By Löwdin's projections, Fe's d orbitals hold 6.53 electrons, and dxy + dx²−y² − (dxz + dyz)/2 − dz² is +0.18, with z along the axis of Vzz. These counts move charge from anions to cations, so they compare only between sites with like neighbours, and to about 0.03 electron. A positive imbalance makes Vzz more positive, but uneven p orbitals, which aren't counted, often outweigh it."]}, "run_times": {"this_property": ["r²SCAN single point with electric field gradients (2 atoms, 35,322 k-points, spin-polarised): 61 s on 16 vCPUs (Intel Xeon).", "r²SCAN single point with electric field gradients (2 atoms, 13,230 k-points, spin-polarised): 50 s on 4 vCPUs (Intel Xeon).", "r²SCAN single point (2 atoms, 7,776 k-points, spin-polarised): 22 s on 4 vCPUs (Intel Xeon).", "Together these used 21 vCPU-minutes."]}}